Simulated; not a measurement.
{"formula": "K3Sc2PaTe6", "space_group": "C2/m", "property": "relaxed structure and formation energy", "method": {"name": "r²SCAN+rVV10", "program": "dft", "known_error": "On compounds of Pa to Cm in our tests, with or without rVV10, it missed over 50 measured formation enthalpies by 0.07 to 0.08 eV per atom and 147 volumes by 2.2% on average. Its competing phases and elements may have used any of our builds. Put on one zero, their energies agreed within 0.13 meV per atom in nine of ten, but about one magnetic run in fifty ended in another state."}, "notes": ["A learned potential took the relaxation's first steps, and DFT finished it. No distortion of lower symmetry was looked for, except any that an order of spins or orbitals brings, so the crystal may be unstable against one.", "The values with spin–orbit coupling rest on a further run, with no atom moved and the spins started along c. All the others leave it out. With Pa to Cm we haven't tested the coupling's effect on the formation energy against measurement, and it can differ much between functionals and between programs.", "The hull is built from a list of measured and predicted phases of these elements, in the same method. Most of those were relaxed by a learned potential and then loosely by DFT, which in a few left the potential's cell as it was.", "In our tests the cohesive energies of 22 transition metals missed by 0.4 eV per atom on average, and a compound carries its elements' errors in proportion.", "In our tests the cohesive energies of Th to Cm missed by up to 1 eV per atom.", "The states at the Fermi level are averaged over about 0.1 eV.", "A label such as K1 counts that element's sites, in the structure's order.", "The formation energy is relative to bcc K, hcp Sc (ferromagnetic in r²SCAN+rVV10, unlike the real metal; the moments lower that metal by about 40 meV per Sc atom), tetragonal Pa and trigonal Te.", "Our list of phases has no other structure of this formula, so none was compared.", "Few compounds of Pa have been made, so a missing competing phase is likelier than usual.", "A partly filled 5f shell has several states in r²SCAN, and a calculation can end in one that is up to 0.1 eV per atom above the lowest, with another gap and another ranking of the magnetic orders. In our tests, r²SCAN's volumes for metals with moments on uranium, plutonium or americium ran from 6% too small to 15% too large.", "Protactinium has no stable isotope, so this crystal is radioactive.", "DFT can miss strong correlation in the 5f bands of protactinium, so the real states at the Fermi level may be quite different.", "r²SCAN+rVV10 can give a metal moments that are too large, or that the real one lacks, and can choose the wrong order."], "caution": "Some of these results are doubtful; see the notes after them.", "values": {"formation_energy_eV_per_atom": -1.359, "energy_above_hull_meV_per_atom": 19, "cohesive_energy_eV_per_atom": 4.12, "band_gap_eV": 0.0, "states_at_fermi_level_per_eV_per_atom": 0.55, "unenhanced_sommerfeld_coefficient_mJ_per_K2_per_mol_of_atoms": 1.3, "density_g_per_cm3": 5.0, "volume_Å3_per_atom": 33.32, "magnetic_order": "ferromagnetic", "kind_of_order_is_decided_in_this_method": false, "net_moment_μB_per_formula_unit": 1.96, "formation_energy_with_spin_orbit_eV_per_atom": -1.35, "band_gap_with_spin_orbit_eV": 0.0, "states_at_fermi_level_with_spin_orbit_per_eV_per_atom": 0.63, "dimensions_of_bonding": 3, "is_polar": false, "nearest_neighbours_Å": {"Sc–Te": 2.98, "Pa–Te": 3.1, "K–Te": 3.4}, "neighbours": {"K1": "6 Te (2 at 3.40 and 4 at 3.49 Å) [KTe₆ octahedron, angles 77 to 103°]", "K2": "6 Te (2 at 3.42, 2 at 3.47 and 2 at 3.50 Å) [KTe₆ octahedron, angles 76 to 105°]", "Sc": "6 Te (4 at 2.98 and 2 at 2.99 Å) [ScTe₆ octahedron]", "Pa": "6 Te (2 at 3.10 and 4 at 3.11 Å) [PaTe₆ octahedron, angles 86 to 94°]", "Te1": "2 Sc at 2.98 Å, 1 Pa at 3.10 Å and 3 K (1 at 3.40 and 2 at 3.47 Å)", "Te2": "2 Sc at 2.98 and 2.99 Å, 1 Pa at 3.11 Å and 3 K (1 at 3.42, 1 at 3.49 and 1 at 3.50 Å)"}, "lowest_mixture_of_other_formulas": [{"formula": "KScTe2", "space_group": "R-3m", "share_of_atoms": 0.667, "formation_energy_eV_per_atom": -1.485, "structure_is_by_analogy": true}, {"formula": "K2PaTe3", "space_group": "C2/m", "share_of_atoms": 0.25, "formation_energy_eV_per_atom": -1.274, "structure_is_by_analogy": true}, {"formula": "Pa7Te12", "space_group": "P-6", "share_of_atoms": 0.062, "formation_energy_eV_per_atom": -1.039, "structure_is_by_analogy": true}, {"formula": "Pa7Te", "space_group": "Fm-3m", "share_of_atoms": 0.022, "formation_energy_eV_per_atom": -0.245, "structure_is_from": "Alexandria"}], "energy_above_that_mixture_meV_per_atom": 19}, "structure": {"cell": {"a": 7.537, "b": 13.074, "c": 8.499, "beta": 107.28}, "sites": [["K", "2a", 0, 0, 0], ["K", "4g", 0, 0.3378, 0], ["Sc", "4h", 0, 0.167, 0.5], ["Pa", "2d", 0, 0.5, 0.5], ["Te", "4i", 0.222, 0, 0.7059], ["Te", "8j", 0.2426, 0.3267, 0.7077]], "relaxed_in": "r²SCAN+rVV10", "before_relaxation": {"source": "a calculated one from the Alexandria database", "space_group": "C2/m", "cell": {"a": 7.541, "b": 13.063, "c": 8.661, "beta": 106.91}, "sites": [["K", "2a", 0, 0, 0], ["K", "4g", 0, 0.3362, 0], ["Sc", "4h", 0, 0.1671, 0.5], ["Pa", "2d", 0, 0.5, 0.5], ["Te", "4i", 0.2237, 0, 0.7035], ["Te", "8j", 0.2403, 0.3281, 0.7045]]}}, "notes_on_the_results": {"notes": ["Through its 6 Te, Sc shares edges with 3 Sc and 3 Pa. Through its 6 Te, Pa shares edges with 6 Sc. That count leaves out K.", "The moments on protactinium are the spins alone, without the orbital moment, which opposes the spin and is usually as large or larger. The real moments on protactinium, and their order, may be quite different, and in many such metals they vanish.", "The magnetic order is undecided, since an order that lay near or below parallel spins in rougher runs has no final run on this structure."]}, "run_times": {"relaxation_and_ground_state": ["The learned potential PET-MAD, first guess at the structure, which DFT may not use (12 atoms): 16 s on 4 vCPUs (AMD EPYC).", "r²SCAN+rVV10 single point (12 atoms, 3×3×3 k-mesh, spin-polarised): 12 min on 4 vCPUs (Intel Xeon).", "r²SCAN+rVV10 single point, 6 runs (spin-polarised): from 69 s (12 atoms, 144 k-points, light settings) to 3.4 min (24 atoms, 54 k-points, light settings) on 16 vCPUs, summing to 12 min.", "r²SCAN+rVV10 relaxation (12 atoms, 100 k-points, spin-polarised, 6 steps): 4.9 min on 16 vCPUs (Intel Xeon).", "r²SCAN+rVV10 single point, 9 runs: from 7 s (12 atoms, 108 k-points, light settings) to 6.5 min (24 atoms, 120 k-points, spin-polarised) on 16 vCPUs, summing to 17 min.", "r²SCAN+rVV10 relaxation (24 atoms, 60 k-points, spin-polarised, 4 steps): 3.8 min on 16 vCPUs (Intel Xeon).", "r²SCAN+rVV10 single point with band energies, 2 runs (12 atoms, 252 k-points, spin-polarised): 1.7 min (bands at 44 k-points) and 5.2 min (bands at 340 k-points) on 16 vCPUs (Intel Xeon).", "r²SCAN+rVV10 single point with density of states (12 atoms, 48 k-points, 384-point k-mesh for the density of states, spin-polarised): 47 s on 16 vCPUs (Intel Xeon).", "r²SCAN+rVV10+SOC single point with density of states (12 atoms, 48 k-points, 384-point k-mesh for the density of states): 3.8 min on 16 vCPUs (Intel Xeon).", "Together these used 14 vCPU-hours."]}}